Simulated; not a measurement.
{"formula": "SrZrSi2O7", "space_group": "C2", "property": "effective masses", "method": {"name": "r²SCAN without spin–orbit coupling or phonons, as the bare bands' conductivity masses, averaged over each edge's carriers at 300 K", "program": "The DFT code and BoltzTraP2 26.3.1"}, "notes": ["A carrier's mass is the harmonic mean over directions.", "The distance to the next band is the least at one k-point, among the states within 0.1 eV of the edge.", "A density-of-states mass gives the effective density of states at 300 K, and can lie under the conductivity mass where a band isn't parabolic.", "Coordinates of k are in the reciprocal axes of the conventional cell.", "The remaining notes are on the crystal's structure and ground state.", "The gap in r²SCAN is typically 20 to 30% too narrow, by our tests."], "caution": "Some of these results are doubtful; see the notes after them.", "values": {"electron_mass_mₑ": 3.9, "electron_masses_by_direction_mₑ": {"at 15° from the normal to the ab plane": 2.5, "at 15° from a": 4.6, "along b": 6.3}, "electron_density_of_states_mass_mₑ": 3.4, "effective_density_of_conduction_states_at_300_K_per_cm3": 1.6e+20, "conduction_bottom_at": "zone-boundary point k = (0, 1, 0)", "distance_to_the_next_conduction_band_eV": 0.12, "hole_mass_mₑ": 4.0, "hole_masses_by_direction_mₑ": {"at 4° from [10−1]": 2.5, "at 19° from [101]": 5.0, "along b": 7.2}, "hole_density_of_states_mass_mₑ": 4.5, "effective_density_of_valence_states_at_300_K_per_cm3": 2.4e+20, "valence_top_at": "Γ", "distance_to_the_next_valence_band_eV": 0.14}, "structure": {"cell": {"a": 7.035, "b": 8.757, "c": 4.685, "beta": 100.1}, "sites": [["Sr", "2a", 0, 0, 0], ["Zr", "2a", 0, 0.5996, 0], ["Si", "4c", 0.2095, 0.2761, 0.4257], ["O", "2b", 0, 0.2129, 0.5], ["O", "4c", 0.1364, 0.7808, 0.277], ["O", "4c", 0.1757, 0.4363, 0.2463], ["O", "4c", 0.223, 0.644, 0.7803]], "relaxed_in": "r²SCAN", "starting_structure": "a calculated one from the Alexandria database"}, "ground_state": {"method": "r²SCAN", "program": "dft", "energy_above_hull_meV_per_atom": 30, "magnetic_order": "none"}, "notes_on_the_results": {"notes": ["The remaining notes are on the crystal's structure and ground state.", "Another structure of this formula, a measured one (COD 2009819) in space group P2_1/c, lies 21 meV per atom below the crystal."], "on_the_method": {"known_error": "We have no test on bands as narrow as its electrons' and holes', whose masses depend strongly on the functional, and whose real carriers often hop as small polarons."}}, "run_times": {"this_property": ["r²SCAN single point with band energies, 2 runs (11 atoms, 75 k-points): 11 s (bands at 19 k-points) and 25 s (bands at 114 k-points) on 4 vCPUs (AMD EPYC).", "r²SCAN single point with band energies, 3 runs (11 atoms, 75 k-points): from 12 s (bands at 320 k-points) to 16 s (bands at 304 k-points) on 16 vCPUs (AMD EPYC), summing to 43 s.", "BoltzTraP2, band interpolation and Boltzmann transport (11 atoms, 6 bands, 397 irreducible k-points): 13 s on 4 vCPUs (AMD EPYC).", "Together these used 15 vCPU-minutes."]}}